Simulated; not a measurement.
{"material": "Ni(111) on Al₂O₃(01−12) (corundum structure)", "family": "metal films on oxides and halides", "design": {"metal": "Ni(111)", "substrate": "Al2O3(01-12)"}, "interface": "Ni(111) on Al₂O₃(01−12) (corundum structure)", "metal_structure": "fcc", "model": "A clean film on a clean face, at 0 K. It is strained to a common cell with at least six of its atoms to a layer, and never to a smaller one or a multiple of that, even where the two lattices match, so it usually meets the face at many different sites. The work of adhesion is the work to part them, or twice the metal's surface energy if that is less. The contact angle follows from it by the Young–Dupré equation.", "method": "r²SCAN+rVV10 with PAW at 450 eV, in the DFT code. The learned potential PET-MAD searched for the face's reconstruction and the film's placing, and DFT relaxed the lowest that it found, with the ceramic's lower half held and the film's outer layers rigid. There is no dipole correction. Each material's crystal and surface energy, and an insulator's band edges, were calculated once beforehand, and aren't among this design's timed runs.", "check_against_measurements": {"summary": "The work of adhesion was compared with published wetting, mostly read at second hand (Harding 1970, Ogino 1973, Li 1992, Gladkikh 2015, and others). Nearly all is of liquid drops, whose works were divided by 0.78, the median ratio of the liquids' measured tensions to the calculated surface energies. On 46 pairs, changes were 0.73 J/m² off, against 0.84 for predicting none, but changes of substrate alone were no better than predicting none, and Fe, Co and Ni on silica came out about 1 J/m² too low. So the least change is supported only for a change of metal. A single contact angle, fitted to all pairs, does better, at 0.60. Pairs that reacted in the laboratory were left out, though some are allowed here, such as Ti on MgO. The angle was not scored, and the height and the barrier are unchecked. Three pairs that were found later, on Y₂O₃ and BaTiO₃, were missed by 0.4 to 0.6 J/m², and leave those figures nearly as they are. Only 16 of the listed crystals were compared, so the rest are unchecked, as are films of Sb, Bi and compounds.", "properties": {"work of adhesion": {"bar": "missed, with an error in a change of 0.73 J/m² where at most 0.45 was allowed, and 73% of signs right where 80% were needed", "least_change_taken_as_resolved": "0.8 J/m²"}}, "failed": {"a work of adhesion's change between two substrates": "an error in a change of 0.68 J/m², against a bar of 0.45 and 0.60 for predicting no change"}}, "warnings": ["The pair was screened for reactions by a potential with no spin, which can miss this metal's."], "work_of_adhesion_J_per_m2": 1.58, "work_to_part_J_per_m2": 1.58, "work_to_part_before_sides_relax_J_per_m2": 2.04, "work_to_part_by_PET_MAD_J_per_m2": 1.25, "given_back_as_sides_relax_J_per_m2": {"film": 0.13, "ceramic": 0.33}, "contact_angle_degrees": 111, "metal_surface_energy_J_per_m2": 2.47, "ceramic_surface_energy_mean_of_both_faces_J_per_m2": 2.17, "first_layer_above_highest_ceramic_atom_angstrom": 1.99, "first_layer_to_nearest_ceramic_atom": {"Ni–O": {"least_angstrom": 1.97, "mean_angstrom": 2.56, "film_atoms": 14, "film_atoms_near_the_least": 6, "near_means_within_angstrom": 0.35}, "Ni–Al": {"least_angstrom": 2.52, "mean_angstrom": 2.76, "film_atoms": 14, "film_atoms_near_the_least": 10, "near_means_within_angstrom": 0.35}}, "in_the_top_angstrom_of_a_cell_of_the_bare_face": "4 O and 2 Al", "area_angstrom2": 73.0, "film_principal_strains": [0.0537, -0.0489], "angle_as_laid_between_film_shortest_in_plane_bond_and_face_shortest_repeat_degrees": 0.0, "k_mesh": [5, 2, 1], "electron_barrier_with_HSE06_edges_eV": 4.29, "ceramic_HSE06_gap_on_its_mesh_eV": 8.16, "barrier_range_over_the_middle_atoms_eV": 0.21, "barrier_definition": "The bulk's HSE06 conduction edge, lined up on the electrostatic potential at the slab's middle atoms, less the slab's r²SCAN+rVV10 Fermi level. The range is the span of those atoms' line-ups. That span is between single sites of a thin, relaxed slab, and isn't the mean's error. In 173 test designs the innermost atoms alone moved the mean by at most about 0.25 eV.", "bulk_HSE06_and_r2SCAN_edges_seconds_on_16_CPUs": 27, "structure_relaxed_by_PET_MAD": {"cell_angstrom": [[4.752, 0.0, 0.0], [0.0, 15.362, 0.0], [0.0, 0.0, 27.99]], "elements": ["O", "O", "O", "O", "O", "O", "Al", "Al", "Al", "Al", "Al", "Al", "O", "O", "O", "O", "O", "O", "Al", "Al", "Al", "Al", "Al", "Al", "O", "O", "O", "O", "O", "O", "O", "O", "O", "O", "O", "O", "Al", "Al", "Al", "Al", "Al", "Al", "O", "O", "O", "O", "O", "O", "Al", "Al", "Al", "Al", "Al", "Al", "O", "O", "O", "O", "O", "O", "O", "O", "O", "O", "O", "O", "Al", "Al", "Al", "Al", "Al", "Al", "O", "O", "O", "O", "O", "O", "Al", "Al", "Al", "Al", "Al", "Al", "O", "O", "O", "O", "O", "O", "Ni", "Ni", "Ni", "Ni", "Ni", "Ni", "Ni", "Ni", "Ni", "Ni", "Ni", "Ni", "Ni", "Ni", "Ni", "Ni", "Ni", "Ni", "Ni", "Ni", "Ni", "Ni", "Ni", "Ni", "Ni", "Ni", "Ni", "Ni", "Ni", "Ni", "Ni", "Ni", "Ni", "Ni", "Ni", "Ni", "Ni", "Ni", "Ni", "Ni", "Ni", "Ni", "Ni", "Ni", "Ni", "Ni", "Ni", "Ni", "Ni", "Ni", "Ni", "Ni", "Ni", "Ni", "Ni", "Ni"], "positions_angstrom": [[1.61, 4.013, 5.5], [1.61, 9.134, 5.5], [1.61, 14.254, 5.5], [0.765, 1.453, 5.5], [0.765, 6.573, 5.5], [0.765, 11.694, 5.5], [2.241, 0.559, 5.905], [2.241, 5.68, 5.905], [2.241, 10.8, 5.905], [0.134, 3.12, 5.905], [0.134, 8.24, 5.905], [0.134, 13.361, 5.905], [3.822, 4.595, 6.42], [3.822, 9.716, 6.42], [3.822, 14.836, 6.42], [3.305, 2.035, 6.42], [3.305, 7.155, 6.42], [3.305, 12.276, 6.42], [2.391, 3.477, 7.186], [2.391, 8.597, 7.186], [2.391, 13.718, 7.186], [4.736, 0.916, 7.186], [4.736, 6.037, 7.186], [4.736, 11.157, 7.186], [1.642, 0.176, 7.635], [1.642, 5.297, 7.635], [1.642, 10.417, 7.635], [0.733, 2.736, 7.635], [0.733, 7.857, 7.635], [0.733, 12.978, 7.635], [4.014, 1.002, 8.912], [4.014, 6.122, 8.912], [4.014, 11.243, 8.912], [3.113, 3.562, 8.912], [3.113, 8.683, 8.912], [3.113, 13.803, 8.912], [0.002, 2.791, 9.304], [0.002, 7.911, 9.304], [0.002, 13.032, 9.304], [2.374, 0.23, 9.304], [2.374, 5.351, 9.304], [2.374, 10.471, 9.304], [1.456, 1.672, 9.998], [1.456, 6.793, 9.998], [1.456, 11.913, 9.998], [0.92, 4.233, 9.998], [0.92, 9.353, 9.998], [0.92, 14.474, 9.998], [-0.003, 0.554, 10.703], [0.001, 5.675, 10.688], [0.006, 10.796, 10.708], [2.373, 3.116, 10.692], [2.376, 8.236, 10.693], [2.373, 13.356, 10.717], [4.018, 2.35, 11.066], [4.022, 7.471, 11.066], [4.022, 12.586, 11.094], [3.108, 4.91, 11.062], [3.111, 10.03, 11.078], [3.102, 15.144, 11.086], [1.657, 3.197, 12.385], [1.666, 8.303, 12.385], [1.652, 13.437, 12.433], [0.705, 0.641, 12.404], [0.717, 5.747, 12.375], [0.729, 10.861, 12.41], [2.363, 4.998, 12.757], [2.377, 10.102, 12.787], [2.345, 15.24, 12.793], [4.758, 2.451, 12.764], [4.772, 7.547, 12.76], [4.764, 12.657, 12.809], [3.819, 3.874, 13.512], [3.834, 8.969, 13.533], [3.822, 14.097, 13.573], [3.286, 1.312, 13.529], [3.31, 6.418, 13.515], [3.318, 11.532, 13.574], [2.36, 2.801, 14.199], [2.375, 7.872, 14.193], [2.371, 13.028, 14.256], [-0.013, 0.251, 14.218], [0.007, 5.341, 14.195], [0.023, 10.429, 14.232], [1.615, 4.516, 14.477], [1.62, 9.56, 14.505], [1.591, 14.794, 14.535], [0.734, 1.999, 14.491], [0.776, 7.031, 14.459], [0.804, 12.13, 14.537], [3.097, 6.953, 16.575], [5.449, 6.958, 16.407], [4.378, 9.13, 16.569], [3.418, 11.298, 16.581], [6.769, 9.226, 16.406], [5.774, 11.445, 16.473], [4.776, 13.552, 16.576], [3.838, 15.713, 16.607], [7.218, 13.443, 16.706], [6.263, 15.559, 16.427], [5.202, 17.804, 16.384], [4.142, 4.722, 16.589], [7.605, 17.884, 16.625], [6.54, 4.71, 16.4], [2.869, 5.536, 18.502], [5.271, 5.59, 18.474], [4.241, 7.737, 18.526], [3.184, 9.907, 18.51], [6.608, 7.78, 18.482], [5.565, 9.977, 18.47], [4.546, 12.15, 18.525], [3.576, 14.354, 18.565], [6.925, 12.097, 18.575], [5.936, 14.35, 18.538], [4.936, 16.558, 18.493], [3.922, 18.72, 18.544], [7.274, 16.515, 18.519], [6.273, 18.741, 18.461], [2.667, 4.172, 20.489], [5.043, 4.172, 20.489], [4.025, 6.367, 20.489], [3.006, 8.561, 20.489], [6.401, 6.367, 20.489], [5.383, 8.561, 20.489], [4.364, 10.756, 20.489], [3.346, 12.95, 20.489], [6.74, 10.756, 20.489], [5.722, 12.95, 20.489], [4.704, 15.145, 20.489], [3.685, 17.339, 20.489], [7.08, 15.145, 20.489], [6.061, 17.339, 20.489], [2.893, 7.098, 22.49], [5.269, 7.098, 22.49], [4.251, 9.293, 22.49], [3.233, 11.487, 22.49], [6.627, 9.293, 22.49], [5.609, 11.487, 22.49], [4.591, 13.682, 22.49], [3.572, 15.876, 22.49], [6.967, 13.682, 22.49], [5.948, 15.876, 22.49], [4.93, 18.071, 22.49], [3.912, 4.904, 22.49], [7.306, 18.071, 22.49], [6.288, 4.904, 22.49]]}, "structure_relaxed_by_DFT": {"cell_angstrom": [[4.752, 0.0, 0.0], [0.0, 15.362, 0.0], [0.0, 0.0, 27.99]], "elements": ["O", "O", "O", "O", "O", "O", "Al", "Al", "Al", "Al", "Al", "Al", "O", "O", "O", "O", "O", "O", "Al", "Al", "Al", "Al", "Al", "Al", "O", "O", "O", "O", "O", "O", "O", "O", "O", "O", "O", "O", "Al", "Al", "Al", "Al", "Al", "Al", "O", "O", "O", "O", "O", "O", "Al", "Al", "Al", "Al", "Al", "Al", "O", "O", "O", "O", "O", "O", "O", "O", "O", "O", "O", "O", "Al", "Al", "Al", "Al", "Al", "Al", "O", "O", "O", "O", "O", "O", "Al", "Al", "Al", "Al", "Al", "Al", "O", "O", "O", "O", "O", "O", "Ni", "Ni", "Ni", "Ni", "Ni", "Ni", "Ni", "Ni", "Ni", "Ni", "Ni", "Ni", "Ni", "Ni", "Ni", "Ni", "Ni", "Ni", "Ni", "Ni", "Ni", "Ni", "Ni", "Ni", "Ni", "Ni", "Ni", "Ni", "Ni", "Ni", "Ni", "Ni", "Ni", "Ni", "Ni", "Ni", "Ni", "Ni", "Ni", "Ni", "Ni", "Ni", "Ni", "Ni", "Ni", "Ni", "Ni", "Ni", "Ni", "Ni", "Ni", "Ni", "Ni", "Ni", "Ni", "Ni"], "positions_angstrom": [[1.61, 4.013, 5.5], [1.61, 9.134, 5.5], [1.61, 14.254, 5.5], [0.765, 1.453, 5.5], [0.765, 6.573, 5.5], [0.765, 11.694, 5.5], [2.241, 0.559, 5.905], [2.241, 5.68, 5.905], [2.241, 10.8, 5.905], [0.134, 3.12, 5.905], [0.134, 8.24, 5.905], [0.134, 13.361, 5.905], [3.822, 4.595, 6.42], [3.822, 9.716, 6.42], [3.822, 14.836, 6.42], [3.305, 2.035, 6.42], [3.305, 7.155, 6.42], [3.305, 12.276, 6.42], [2.391, 3.477, 7.186], [2.391, 8.597, 7.186], [2.391, 13.718, 7.186], [4.736, 0.916, 7.186], [4.736, 6.037, 7.186], [4.736, 11.157, 7.186], [1.642, 0.176, 7.635], [1.642, 5.297, 7.635], [1.642, 10.417, 7.635], [0.733, 2.736, 7.635], [0.733, 7.857, 7.635], [0.733, 12.978, 7.635], [4.014, 1.002, 8.912], [4.014, 6.122, 8.912], [4.014, 11.243, 8.912], [3.113, 3.562, 8.912], [3.113, 8.683, 8.912], [3.113, 13.803, 8.912], [0.002, 2.791, 9.304], [0.002, 7.911, 9.304], [0.002, 13.032, 9.304], [2.374, 0.23, 9.304], [2.374, 5.351, 9.304], [2.374, 10.471, 9.304], [1.456, 1.672, 9.998], [1.456, 6.793, 9.998], [1.456, 11.913, 9.998], [0.92, 4.233, 9.998], [0.92, 9.353, 9.998], [0.92, 14.474, 9.998], [-0.003, 0.555, 10.695], [0.001, 5.674, 10.684], [0.004, 10.796, 10.702], [2.374, 3.116, 10.686], [2.376, 8.234, 10.688], [2.373, 13.357, 10.709], [4.017, 2.347, 11.06], [4.019, 7.471, 11.062], [4.019, 12.585, 11.084], [3.11, 4.911, 11.057], [3.111, 10.031, 11.074], [3.104, 15.143, 11.076], [1.656, 3.197, 12.369], [1.66, 8.307, 12.376], [1.649, 13.433, 12.419], [0.71, 0.637, 12.386], [0.721, 5.752, 12.366], [0.726, 10.871, 12.407], [2.367, 4.995, 12.754], [2.376, 10.103, 12.781], [2.352, 15.242, 12.782], [4.759, 2.451, 12.755], [4.766, 7.545, 12.759], [4.756, 12.664, 12.795], [3.821, 3.878, 13.494], [3.831, 8.977, 13.516], [3.82, 14.106, 13.541], [3.291, 1.314, 13.508], [3.31, 6.425, 13.504], [3.31, 11.54, 13.555], [2.352, 2.802, 14.169], [2.356, 7.879, 14.151], [2.354, 13.04, 14.217], [0.001, 0.256, 14.172], [0.024, 5.342, 14.161], [0.029, 10.442, 14.192], [1.616, 4.514, 14.452], [1.614, 9.576, 14.487], [1.593, 14.793, 14.516], [0.742, 1.992, 14.463], [0.776, 7.037, 14.46], [0.783, 12.163, 14.546], [3.088, 6.942, 16.588], [5.446, 6.95, 16.427], [4.381, 9.127, 16.594], [3.406, 11.304, 16.586], [6.772, 9.207, 16.419], [5.781, 11.421, 16.503], [4.775, 13.537, 16.534], [3.808, 15.711, 16.62], [7.209, 13.464, 16.701], [6.214, 15.597, 16.444], [5.167, 17.829, 16.369], [4.12, 4.716, 16.616], [7.58, 17.883, 16.656], [6.507, 4.705, 16.406], [2.881, 5.531, 18.526], [5.274, 5.556, 18.496], [4.252, 7.731, 18.546], [3.211, 9.906, 18.525], [6.626, 7.748, 18.484], [5.586, 9.947, 18.496], [4.562, 12.134, 18.544], [3.593, 14.336, 18.564], [6.941, 12.088, 18.574], [5.951, 14.324, 18.551], [4.942, 16.534, 18.505], [3.926, 18.716, 18.565], [7.294, 16.499, 18.546], [6.285, 18.712, 18.489], [2.695, 4.14, 20.522], [5.071, 4.14, 20.522], [4.053, 6.334, 20.522], [3.035, 8.529, 20.522], [6.429, 6.334, 20.522], [5.411, 8.529, 20.522], [4.392, 10.723, 20.522], [3.374, 12.918, 20.522], [6.768, 10.723, 20.522], [5.75, 12.918, 20.522], [4.732, 15.112, 20.522], [3.714, 17.307, 20.522], [7.108, 15.112, 20.522], [6.09, 17.307, 20.522], [2.922, 7.066, 22.524], [5.298, 7.066, 22.524], [4.279, 9.26, 22.524], [3.261, 11.455, 22.524], [6.655, 9.26, 22.524], [5.637, 11.455, 22.524], [4.619, 13.649, 22.524], [3.6, 15.844, 22.524], [6.995, 13.649, 22.524], [5.976, 15.844, 22.524], [4.958, 18.038, 22.524], [3.94, 4.871, 22.524], [7.334, 18.038, 22.524], [6.316, 4.871, 22.524]]}, "run_times": ["search of a film's placings with PET-MAD (146 atoms): 162 s on 16 vCPUs (AMD EPYC).", "r²SCAN+rVV10 relaxation of a slab (146 atoms): 440 s on 60 vCPUs (AMD EPYC).", "r²SCAN+rVV10 relaxation of a slab, 4 runs (56 to 90 atoms): 44 to 588 s each on 16 vCPUs (AMD EPYC).", "r²SCAN+rVV10 levels of a slab (146 atoms): 145 s on 60 vCPUs (AMD EPYC)."]}